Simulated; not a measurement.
{"formula": "Mg2Al4Si5O18", "space_group": "Cccm", "property": "spin–orbit splittings at the band edges", "method": {"name": "r²SCAN with spin–orbit coupling", "program": "dft", "known_error": "In our tests on 11 semiconductors with no atom heavier than tellurium, r²SCAN's split-off energies were typically 5% under the measured ones (in Carrier and Wei, arXiv:cond-mat/0403409), while its gaps are usually too narrow, and its spin splittings have had only one test against measurement (Sakano et al., arXiv:1205.3005)."}, "notes": ["The bands, and so the gap, were made self-consistent with spin–orbit coupling, with no atom moved.", "The crystal has an inversion, which with time reversal keeps every level twofold, so no band's spins are split.", "The remaining notes are on the crystal's structure and ground state.", "The gap in r²SCAN is typically 20 to 30% too narrow, by our tests."], "caution": "The crystal's structure or ground state is in some doubt; see the notes after the results.", "values": {"r²SCAN_gap_without_the_coupling_eV": 5.62, "r²SCAN_gap_with_the_coupling_eV": 5.62, "valence_top_at": "Γ", "conduction_bottom_at": "Γ", "valence_spin_splitting_meV": 0, "valence_spin_splitting_coefficient_α_eV_Å": 0, "conduction_spin_splitting_meV": 0, "conduction_spin_splitting_coefficient_α_eV_Å": 0}, "structure": {"cell": {"a": 9.721, "b": 17.09, "c": 9.37}, "sites": [["Mg", "8h", 0, 0.1624, 0.25], ["Al", "8k", 0.25, 0.25, 0.25], ["Al", "8l", 0.1916, 0.0508, 0], ["Si", "4a", 0, 0, 0.25], ["Si", "8l", 0.0781, 0.3071, 0], ["Si", "8l", 0.2381, 0.6355, 0], ["O", "8l", 0.0797, 0.6648, 0], ["O", "8l", 0.1851, 0.3774, 0], ["O", "8l", 0.2499, 0.5435, 0], ["O", "16m", 0.0836, 0.0625, 0.1511], ["O", "16m", 0.1028, 0.2524, 0.1413], ["O", "16m", 0.189, 0.1737, 0.3584]], "relaxed_in": "r²SCAN", "starting_structure": "a calculated one from the Materials Project"}, "ground_state": {"method": "r²SCAN", "program": "dft", "energy_above_hull_meV_per_atom": 0, "magnetic_order": "none"}, "notes_on_the_results": {"notes": ["Without the coupling, neither edge is a threefold level that lies clear of the other bands, so no split-off energy is given.", "The remaining notes are on the crystal's structure and ground state.", "Learned potentials relaxed some other structures of this formula and put them higher, and DFT didn't calculate them, so one may still be lower."]}, "run_times": {"this_property": ["r²SCAN+SOC single point with band energies (58 atoms, 16 k-points, with a search for the band edges over many further k-points): 60 s on 16 vCPUs (AMD EPYC)."]}}